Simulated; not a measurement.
{"series": "dissociative adsorption, as the crystal changes (reaction: Si₂H₆(g) → SiH₃* + SiH₃*; face: (001)-2×1; cover of the other sites: none; site: whichever two nearby dimer atoms give the lowest path)", "what_changes": "the crystal", "about": "These values are gathered from the members' own records, and the series may have further members that aren't given here. A pair of members is compared in the methods that have both. The methods disagree on it if two put it in opposite orders, each by more than any stated margin, and it's otherwise too close to tell if one is within that margin. Signs are counted likewise. A percentage is null where the mean size is within the margin. Agreement between methods doesn't show that they're right.", "quantities": [{"quantity": "the adsorption energy, in eV", "methods_and_checks": ["Plane-wave PAW DFT on slabs in the DFT code, with no zero-point terms. A learned potential proposed the structures, r²SCAN+rVV10 converged them, and any other method is a single point on those. This sort of step missed our check against measurements. Against 3 measured activation energies of hydrides' and HCl's sticking on Si(001) and Ge(001), with zero-point terms added and the lowest of our mechanisms for each, r²SCAN+rVV10 was off by 0.33 eV on average (98% of their mean size), and too low in each. On the same structures the error was 0.26 eV (77%) in HSE06-D3(BJ), 0.21 eV (62%) in rev-vdW-DF2, 0.19 eV (57%) in RPBE. An apparent activation energy of sticking is only a rough measure of the saddle's energy from the gas. RPBE has no dispersion term, so can put a state that dispersion binds, as it does a large adsorbed molecule, far too high. The methods' agreement is therefore also counted without it."], "members": [{"member": "Ge, at whichever two nearby dimer atoms give the lowest path (bare Ge and bare Ge)", "note": "Its own record lists a doubt.", "r²SCAN+rVV10": -0.54, "HSE06-D3(BJ)": -0.75, "rev-vdW-DF2": -0.44, "RPBE": 0.38}, {"member": "Si, at whichever two nearby dimer atoms give the lowest path (bare Si and bare Si)", "note": "Its own record lists a doubt.", "r²SCAN+rVV10": -0.63, "HSE06-D3(BJ)": -0.83, "rev-vdW-DF2": -0.6, "RPBE": 0.14}], "agreement": {"margin": 0.03, "all methods but RPBE": {"on_each_member's_sign": {"agree": 2, "disagree": 0}, "on_each_pair's_order": {"agree": 1, "disagree": 0}}, "all methods": {"on_each_member's_sign": {"agree": 0, "disagree": 2}, "on_each_pair's_order": {"agree": 1, "disagree": 0}}, "HSE06-D3(BJ) against r²SCAN+rVV10": {"on_each_member's_sign": {"agree": 2, "disagree": 0}, "on_each_pair's_order": {"agree": 1, "disagree": 0}, "mean_difference": -0.205, "mean_absolute_difference_as_percent_of_the_mean_size": 35.0, "mean_absolute_difference_in_changes_between_members_as_percent_of_their_mean_size": 11.1}, "rev-vdW-DF2 against r²SCAN+rVV10": {"on_each_member's_sign": {"agree": 2, "disagree": 0}, "on_each_pair's_order": {"agree": 1, "disagree": 0}, "mean_difference": 0.065, "mean_absolute_difference_as_percent_of_the_mean_size": 11.1, "mean_absolute_difference_in_changes_between_members_as_percent_of_their_mean_size": 77.8}, "RPBE against r²SCAN+rVV10": {"on_each_member's_sign": {"agree": 0, "disagree": 2}, "on_each_pair's_order": {"agree": 1, "disagree": 0}, "mean_difference": 0.845, "mean_absolute_difference_as_percent_of_the_mean_size": 144.4, "mean_absolute_difference_in_changes_between_members_as_percent_of_their_mean_size": 166.7}}}, {"quantity": "the reaction energy, in eV", "methods_and_checks": ["Plane-wave PAW DFT on slabs in the DFT code, with no zero-point terms. A learned potential proposed the structures, r²SCAN+rVV10 converged them, and any other method is a single point on those. This sort of step missed our check against measurements. Against 3 measured activation energies of hydrides' and HCl's sticking on Si(001) and Ge(001), with zero-point terms added and the lowest of our mechanisms for each, r²SCAN+rVV10 was off by 0.33 eV on average (98% of their mean size), and too low in each. On the same structures the error was 0.26 eV (77%) in HSE06-D3(BJ), 0.21 eV (62%) in rev-vdW-DF2, 0.19 eV (57%) in RPBE. An apparent activation energy of sticking is only a rough measure of the saddle's energy from the gas. RPBE has no dispersion term, so can put a state that dispersion binds, as it does a large adsorbed molecule, far too high. The methods' agreement is therefore also counted without it."], "members": [{"member": "Ge, at whichever two nearby dimer atoms give the lowest path (bare Ge and bare Ge)", "note": "Its own record lists a doubt.", "r²SCAN+rVV10": -1.96, "HSE06-D3(BJ)": -2.12, "rev-vdW-DF2": -1.6, "RPBE": -1.04}, {"member": "Si, at whichever two nearby dimer atoms give the lowest path (bare Si and bare Si)", "note": "Its own record lists a doubt.", "r²SCAN+rVV10": -2.56, "HSE06-D3(BJ)": -2.72, "rev-vdW-DF2": -2.36, "RPBE": -1.76}], "agreement": {"margin": 0.03, "all methods but RPBE": {"on_each_member's_sign": {"agree": 2, "disagree": 0}, "on_each_pair's_order": {"agree": 1, "disagree": 0}}, "all methods": {"on_each_member's_sign": {"agree": 2, "disagree": 0}, "on_each_pair's_order": {"agree": 1, "disagree": 0}}, "HSE06-D3(BJ) against r²SCAN+rVV10": {"on_each_member's_sign": {"agree": 2, "disagree": 0}, "on_each_pair's_order": {"agree": 1, "disagree": 0}, "mean_difference": -0.16, "mean_absolute_difference_as_percent_of_the_mean_size": 7.1, "mean_absolute_difference_in_changes_between_members_as_percent_of_their_mean_size": 0.0}, "rev-vdW-DF2 against r²SCAN+rVV10": {"on_each_member's_sign": {"agree": 2, "disagree": 0}, "on_each_pair's_order": {"agree": 1, "disagree": 0}, "mean_difference": 0.28, "mean_absolute_difference_as_percent_of_the_mean_size": 12.4, "mean_absolute_difference_in_changes_between_members_as_percent_of_their_mean_size": 26.7}, "RPBE against r²SCAN+rVV10": {"on_each_member's_sign": {"agree": 2, "disagree": 0}, "on_each_pair's_order": {"agree": 1, "disagree": 0}, "mean_difference": 0.86, "mean_absolute_difference_as_percent_of_the_mean_size": 38.1, "mean_absolute_difference_in_changes_between_members_as_percent_of_their_mean_size": 20.0}}}]}